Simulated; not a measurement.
{"formula": "Ti2V2C3", "space_group": "C2/m", "property": "plasma frequency and Fermi velocity", "method": {"name": "r²SCAN", "program": "The DFT code and BoltzTraP2 26.3.1", "known_error": "In our tests on 28 metals, its plasma frequencies missed the measured ones by 13% in the median and were mostly too high, most of all in the magnets Fe and FeSn, at 1.7 and 2.6 times the measured."}, "notes": ["BoltzTraP2 interpolated the bands from 2017 irreducible k-points. The sums over the Fermi surface are at 300 K, without spin–orbit coupling. The plasma frequency is Drude's, unscreened. All electrons are taken to have one mean free path λ, which isn't calculated. Correlations that make electrons heavier are left out."], "caution": "The crystal's structure or ground state is in some doubt; see the notes after the results.", "values": {"plasma_frequency_eV": 3.11, "rms_fermi_velocity_1e5_m_per_s": 3.31, "resistivity_times_mean_free_path_1e-16_ohm_m2": 17.9, "lowest_plasma_frequency_eV": 2.64, "highest_plasma_frequency_eV": 3.66, "resistivity_times_mean_free_path_along_best_axis_1e-16_ohm_m2": 13.1, "resistivity_times_mean_free_path_along_worst_axis_1e-16_ohm_m2": 23.9}, "structure": {"cell": {"a": 10.795, "b": 3.04, "c": 5.107, "beta": 115.81}, "sites": [["Ti", "4i", 0.372, 0, 0.7075], ["V", "4i", 0.135, 0, 0.8261], ["C", "2a", 0, 0, 0], ["C", "4i", 0.2672, 0, 0.2547]], "relaxed_in": "r²SCAN", "starting_structure": "a calculated one from the Alexandria database"}, "ground_state": {"method": "r²SCAN", "program": "dft", "energy_above_hull_meV_per_atom": 89, "magnetic_order": "none"}, "notes_on_the_results": {"notes": ["The plasma frequency is 3.66 eV along b, 2.94 at 2° from the normal to the ab plane and 2.64 at 2° from a, with a root mean square of 3.11. On their own k-mesh, these sums have 0.36 states per eV and atom at the Fermi level.", "The resistivity times λ is 13.1 × 10⁻¹⁶ Ω m² along b, 20.3 normal to the ab plane and 23.9 along a, with a harmonic mean of 17.9.", "The remaining notes are on the crystal's structure and ground state.", "The crystal lies 89 meV per atom above another structure of this formula, one from Alexandria in space group C2/m too but with its atoms arranged differently."]}, "run_times": {"this_property": ["r²SCAN single point with band energies, 5 runs (7 atoms, 648 k-points): from 7 s (bands at 282 k-points) to 12 s (bands at 2,017 k-points) on 16 vCPUs (AMD EPYC), summing to 51 s.", "BoltzTraP2, band interpolation and Boltzmann transport, 3 runs (7 atoms, 4 bands): from 3 s (282 irreducible k-points) to 19 s (2,017 irreducible k-points) on 4 vCPUs (AMD EPYC), summing to 26 s.", "Together these used 15 vCPU-minutes."]}}